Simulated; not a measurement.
{"formula": "ZnInGaO4", "space_group": "R3m", "property": "a dopant's or impurity's charge states, levels and formation energy", "of": {"defect": "La on Ga's site"}, "series": ["Guests on Ga's site in ZnInGaO4 (R3m)", "La on Ga's site in different crystals"], "results": {"r²SCAN": {"method": {"name": "r²SCAN supercell at one k-point, searched from several starting structures in PBEsol, corrected for its size, and set against HSE06's band edges, with the energies of the states that are stable or nearly so from a larger supercell of 175 atoms", "program": "VASP 6.6.1 for the supercells and the alignment of the band edges, and our DFT code for the host's permittivities, gap in HSE06 and competing phases, with our own scripts for the search, the relaxations and the size correction", "known_error": "As it's run here, against 16 measured levels of s and p elements on a site (12 in Si or Ge), this method was 0.09 eV off on average, or 7% of the gap (34% at worst), where guessing mid-gap is 31% off. That passed our mark. It gave no value for 2 more. The tests of the method as it's run here weren't blind: the calculation, and our rules for which values count, were refined after results on those cases had been seen, though nothing was fitted to them. Localised holes have come out as much as 0.8 eV too deep, which for Zn in Ga₂O₃ was 108% of the measured depth. Formation energies were checked only for 8 interstitial 3d metals in Si, and were 0.43 eV (16%) from measured ones on average, and mostly too low.", "formation_energies": "They are VASP's, all raised by 0.01 eV, which is our DFT code's difference from it on single points at a charge of 0, each with its own elements. That is because VASP's PAW files here are lighter."}, "values": {"host_band_gap_in_HSE06_eV": 3.03, "stable_charges": [1, 0], "transition_levels": [{"charges": "+1/0", "rests_on": "the carrier's orbital in the distorted cell without it, which avoids self-interaction", "above_valence_band_eV": 0.44, "below_conduction_band_eV": 2.59, "kind": "hole localised at the defect"}], "formation_energy_with_fermi_level_at_valence_band_top_eV": {"+2": 2.04, "+1": 1.87, "0": 2.31}, "formation_energy_with_fermi_level_in_mid_gap_eV": 2.31, "growth_for_these_energies": {"favours_the_defect": "most", "chemical_potentials_from_elements_at_0_K_eV": {"La": -7.9, "Ga": -3.76}, "in_equilibrium_with": ["the phases into which the crystal would decompose, in its place", "solid ZnO from the Materials Project", "solid In₂O₃ from the Materials Project", "solid ZnGa₂O₄ from the Materials Project", "solid La₃In₂Ga₃O₁₂ from the Materials Project"]}, "unpaired_electrons": {"+1": 1, "0": 0}, "capture_of_a_carrier": {"charge_before": 1, "captures": "electron", "zero_phonon_line_eV": 2.59, "relaxation_energy_eV": 1.32, "mean_phonon_energy_meV": 36, "huang_rhys_factor": 36.5, "classical_barrier_to_nonradiative_capture_eV": 0.31, "emission_peak_if_radiative_eV": 1.27, "emission_width_at_300_K_eV": 0.66}}, "bader_charges": {"method": "Bader's partition of r²SCAN's density in our DFT code, on VASP's structures and spins, in units of e. They are usually much smaller than formal charges.", "by_the_cell's_charge": {"0": {"guest": 2.07, "atom_that_it_replaces": 1.99, "nearest_neighbours": [{"element": "O", "count": 5, "mean_charge": -1.34, "in_the_perfect_crystal": -1.33}]}}}, "second_code": {"method": "Our DFT code repeated the stable states in r²SCAN as single points on VASP's structures and spins, with its own PAW files and its own energies of the elements. It then searched each for a lower electronic state, with the spin free and the atoms held. The structures, the band edges, any change in a larger supercell and any hydrogen-like estimate are taken from the first calculation, so those aren't checked. For a localised carrier only the closed shell at its structure was repeated, since its energy is taken from that.", "levels_above_valence_band": {"(+1/0)": {"VASP_eV": 0.44, "dft_eV": 0.45, "difference_as_percent_of_the_gap": 0.5}}, "formation_energy_from_the_elements_in_mid_gap": {"VASP_eV": -1.84, "dft_eV": -1.83, "difference_as_percent": 0.7}, "search_by_charge": {"0": "It found no state more than 0.05 eV lower."}}}, "HSE06": {"method": {"name": "HSE06 supercell at one k-point, with the atoms relaxed from where r²SCAN left them after a search in PBEsol, and corrected for its size, with r²SCAN's changes of energy in a larger supercell of 175 atoms", "program": "Our DFT code, after the semilocal runs in VASP 6.6.1, with our own scripts for the search, the relaxations and the size correction", "known_error": "As it's run here, against 18 measured levels of s and p elements on a site (13 in Si or Ge), this method was 0.08 eV off on average, or 9% of the gap (36% at worst), and mostly too high, where guessing mid-gap is 32% off. That passed our mark. The tests of the method as it's run here weren't blind: the calculation, and our rules for which values count, were refined after results on those cases had been seen, though nothing was fitted to them. It usually binds a localised hole less deeply than the study in r²SCAN does."}, "values": {"host_band_gap_eV": 3.06, "stable_charges": [2, 1, 0], "transition_levels": [{"charges": "+2/+1", "above_valence_band_eV": 0.17, "below_conduction_band_eV": 2.89}, {"charges": "+1/0", "above_valence_band_eV": 0.31, "below_conduction_band_eV": 2.75}], "capture_of_a_carrier": {"charge_before": 1, "captures": "electron", "zero_phonon_line_eV": 2.75, "relaxation_energy_eV": 1.53, "mean_phonon_energy_meV": 38, "huang_rhys_factor": 40.0, "classical_barrier_to_nonradiative_capture_eV": 0.24, "emission_peak_if_radiative_eV": 1.22, "emission_width_at_300_K_eV": 0.72}, "further_charges_may_be_stable": true}}, "DD-RSH-CAM": {"method": {"name": "DD-RSH-CAM supercell at one k-point, with the atoms relaxed from where r²SCAN left them after a search in PBEsol, and corrected for its size, with r²SCAN's changes of energy in a larger supercell of 175 atoms", "program": "Our DFT code, after the semilocal runs in VASP 6.6.1, with our own scripts for the search, the relaxations and the size correction", "known_error": "As it's run here, against 16 measured levels of s and p elements on a site (13 in Si or Ge), this method was 0.10 eV off on average, or 10% of the gap (42% at worst), and mostly too high, where guessing mid-gap is 31% off. That passed our mark. It gave no value for 2 more. The tests of the method as it's run here weren't blind: the calculation, and our rules for which values count, were refined after results on those cases had been seen, though nothing was fitted to them. Localised holes have come out over 1 eV too deep, which for Li in MgO is over 150% of the measured depth."}, "values": {"host_band_gap_eV": 4.49, "stable_charges": [2, 1, 0], "transition_levels": [{"charges": "+2/+1", "above_valence_band_eV": 0.99, "below_conduction_band_eV": 3.5}, {"charges": "+1/0", "above_valence_band_eV": 1.63, "below_conduction_band_eV": 2.85}], "capture_of_a_carrier": {"charge_before": 1, "captures": "electron", "zero_phonon_line_eV": 2.85, "relaxation_energy_eV": 1.66, "mean_phonon_energy_meV": 39, "huang_rhys_factor": 42.7, "classical_barrier_to_nonradiative_capture_eV": 0.21, "emission_peak_if_radiative_eV": 1.19, "emission_width_at_300_K_eV": 0.75}, "further_charges_may_be_stable": true}}}, "agreement": "The functionals r²SCAN, HSE06 and DD-RSH-CAM agree that this defect can turn positive (a donor level), but not on its charges: in r²SCAN it is stable at a charge of +1 and 0; in HSE06 and DD-RSH-CAM at +2, +1 and 0. A level counts here however deep it is, and needn't dope the crystal. Further charges may be stable in HSE06 and DD-RSH-CAM. Of the levels that can be compared, (+1/0) differs most: r²SCAN, HSE06 and DD-RSH-CAM put it 15%, 10% and 36% of the way up their gaps, and differ by 26% of the gap. These results aren't independent: the hybrids start from r²SCAN's structures and spins, or from each other's, and try no other charge, and r²SCAN takes HSE06's band edges.", "formation_energy_from_the_elements_in_mid_gap": {"about": "The guest comes from its element at 0 K, and any atom that it replaces returns to its own, so no compound limits their chemical potentials. The Fermi level is in the middle of HSE06's gap, and each method has its own lowest charge there. The elements have r²SCAN's structures and magnetic orders in each method, but for weak moments and moves worth under 0.05 eV, and any change that r²SCAN found in a larger supercell is added in each. Unless it's noted otherwise, the r²SCAN and rev-vdW-DF2 values are VASP's, shifted by our DFT code's difference from it on single points in r²SCAN. The HSE06 value comes from the same code and supercells as its levels, with no dispersion forces. The rev-vdW-DF2 value comes from single points in VASP on r²SCAN's structures and spins, at each charge within 0.5 eV of the lowest in r²SCAN. HSE06's and rev-vdW-DF2's formation energies haven't been checked against measurements. HSE06's value rests on elemental La, and a hybrid is poorly suited to a metal with partly filled d bands.", "r²SCAN": {"program": "VASP, shifted towards our DFT code", "charge": 0, "energy_eV": -1.83}, "HSE06": {"program": "our DFT code", "charge": 0, "energy_eV": -1.78, "by_charge_with_fermi_level_at_valence_band_top_eV": {"+2": -2.26, "+1": -2.09, "0": -1.78}}, "rev-vdW-DF2": {"program": "VASP, shifted towards our DFT code", "charge": 0, "energy_eV": -1.65}, "agreement": {"on_the_sign": "they agree", "spread_eV": 0.18, "spread_as_percent_of_the_mean_size": 10}}, "explaining_quantities": {"about": "These are for the first supercell, and the charges that came out stable, except those whose energy is only an estimate. Each functional relaxes from the last one's structure, and stops once it's predicted to gain under 8 meV more (16 in r²SCAN, after its first step), so distances may be a few hundredths of an Å off its own minimum, or still the last one's. One k-point can split bonds that should be equal, by as much as 6% for a soft centre in a narrow gap, and so a splitting of that size doesn't show a real distortion. A guest's move off its site may be false too. Orbitals are Kohn–Sham ones at the supercell's one k-point, which misses the band edges, and count from that functional's own valence-band top with no correction for the cell's charge, so they aren't transition levels. The nearest atoms needn't all be bonded.", "host_band_edges_on_r²SCAN's_structure_with_the_mean_potentials_aligned": {"r²SCAN": {"valence_band_top_eV": 0.0, "conduction_band_bottom_eV": 1.76}, "HSE06": {"valence_band_top_eV": -0.96, "conduction_band_bottom_eV": 2.07}}, "host_static_permittivity_in_r²SCAN_principal_values": [9.4, 9.4, 13.0], "r²SCAN": {"moments_and_shares": "within VASP's atomic spheres", "nearest_atoms_of_the_replaced_atom_Å": {"O": [1.91, 1.91, 1.91, 1.95, 1.97]}, "by_charge": {"+1": {"nearest_atoms_Å": {"O": [2.22, 2.25, 2.26, 2.28, 2.33]}, "guest_off_its_site_Å": 0.18, "largest_move_of_a_host_atom_Å": 0.61, "percent_of_the_trapped_carrier_on_the_guest": 0}, "0": {"nearest_atoms_Å": {"O": [2.22, 2.22, 2.22, 2.28, 2.31]}, "guest_off_its_site_Å": 0.11, "largest_move_of_a_host_atom_Å": 0.44, "the_cell's_moment_μB": 0, "highest_filled_orbital": {"eV": -0.05, "percent_on_the_guest": 4}, "lowest_empty_orbital": {"eV": 2.88, "percent_on_the_guest": 2}}}}, "HSE06": {"moments_and_shares": "Hirshfeld's and Voronoi's, in our DFT code", "nearest_atoms_of_the_replaced_atom_Å": {"O": [1.91, 1.91, 1.91, 1.95, 1.97]}, "by_charge": {"+2": {"nearest_atoms_Å": {"O": [2.22, 2.24, 2.26, 2.31, 2.45]}, "guest_off_its_site_Å": 0.36, "largest_move_of_a_host_atom_Å": 1.04, "the_cell's_moment_μB": 0, "highest_filled_orbital": {"eV": -0.05, "percent_on_the_guest": 3}, "lowest_empty_orbital": {"eV": 4.05, "percent_on_the_guest": 2}}, "+1": {"nearest_atoms_Å": {"O": [2.21, 2.24, 2.26, 2.28, 2.32]}, "guest_off_its_site_Å": 0.15, "largest_move_of_a_host_atom_Å": 0.58, "the_cell's_moment_μB": 1, "moment_on_the_guest_μB": 0.0, "highest_filled_orbital": {"eV": 0.05, "percent_on_the_guest": 4}, "lowest_empty_orbital": {"eV": 2.04, "percent_on_the_guest": 0}}, "0": {"nearest_atoms_Å": {"O": [2.21, 2.21, 2.21, 2.28, 2.29]}, "guest_off_its_site_Å": 0.1, "largest_move_of_a_host_atom_Å": 0.42, "the_cell's_moment_μB": 0, "highest_filled_orbital": {"eV": 0.09, "percent_on_the_guest": 5}, "lowest_empty_orbital": {"eV": 4.2, "percent_on_the_guest": 1}}}}, "DD-RSH-CAM": {"moments_and_shares": "Hirshfeld's and Voronoi's, in our DFT code", "nearest_atoms_of_the_replaced_atom_Å": {"O": [1.91, 1.91, 1.91, 1.95, 1.96]}, "by_charge": {"+2": {"nearest_atoms_Å": {"O": [2.22, 2.25, 2.26, 2.31, 2.44]}, "guest_off_its_site_Å": 0.33, "largest_move_of_a_host_atom_Å": 1.01, "the_cell's_moment_μB": 0, "highest_filled_orbital": {"eV": 0.06, "percent_on_the_guest": 4}, "lowest_empty_orbital": {"eV": 5.53, "percent_on_the_guest": 2}}, "+1": {"nearest_atoms_Å": {"O": [2.22, 2.23, 2.26, 2.28, 2.32]}, "guest_off_its_site_Å": 0.11, "largest_move_of_a_host_atom_Å": 0.54, "the_cell's_moment_μB": 1, "moment_on_the_guest_μB": 0.0, "highest_filled_orbital": {"eV": 0.17, "percent_on_the_guest": 4}, "lowest_empty_orbital": {"eV": 4.39, "percent_on_the_guest": 0}}, "0": {"nearest_atoms_Å": {"O": [2.21, 2.22, 2.22, 2.27, 2.31]}, "guest_off_its_site_Å": 0.06, "largest_move_of_a_host_atom_Å": 0.41, "the_cell's_moment_μB": 0, "highest_filled_orbital": {"eV": 0.22, "percent_on_the_guest": 5}, "lowest_empty_orbital": {"eV": 5.67, "percent_on_the_guest": 1}}}}}, "structure": {"host": {"relaxed_in": "r²SCAN", "relaxed_by": "our DFT code", "cell": {"a": 3.311, "c": 25.765}, "sites": [["Zn", "3a", 0, 0, 0], ["In", "3a", 0, 0, 0.2157], ["Ga", "3a", 0, 0, 0.4317], ["O", "3a", 0, 0, 0.0977], ["O", "3a", 0, 0, 0.3553], ["O", "3a", 0, 0, 0.5074], ["O", "3a", 0, 0, 0.9235]], "starting_structure": "a calculated one from the Materials Project"}, "defect_in_r²SCAN": {"supercell_vectors_Å": [[-4.966, -8.601, 0.0], [4.966, -8.601, 0.0], [-1.655, -4.779, 8.588]], "the_16_nearest_atoms_from_the_guest_by_charge_Å": {"+1": [["O", -1.86, 1.22, -0.03], ["O", 1.86, 1.25, -0.03], ["O", -0.04, 0.15, 2.26], ["O", -0.17, -2.26, -0.26], ["O", -0.02, 0.14, -2.33], ["Zn", 0.08, -1.83, -2.58], ["Zn", 1.72, 1.14, -2.49], ["Ga", 1.65, -2.8, 0.01], ["Zn", -1.75, 1.15, -2.49], ["Ga", -1.76, -2.84, 0.41], ["Ga", 3.37, 0.15, 0.03], ["Ga", -3.37, 0.15, 0.04], ["Ga", 1.64, 3.08, 0.05], ["Ga", -1.7, 3.06, 0.04], ["O", 1.54, -2.6, 1.94], ["O", -3.23, -1.81, -0.06]], "0": [["O", -1.92, 1.11, 0.06], ["O", 0.0, -2.22, 0.07], ["O", 1.92, 1.11, 0.07], ["O", -0.01, 0.0, 2.28], ["O", -0.01, 0.0, -2.3], ["Zn", 1.73, 1.0, -2.48], ["Zn", 0.0, -2.0, -2.48], ["Zn", -1.75, 1.01, -2.49], ["Ga", 3.38, -0.01, 0.11], ["Ga", 1.69, -2.93, 0.11], ["Ga", -1.69, 2.93, 0.11], ["Ga", 1.69, 2.94, 0.13], ["Ga", -3.39, 0.0, 0.11], ["Ga", -1.7, -2.93, 0.13], ["In", 0.0, -1.92, 3.2], ["In", 1.66, 0.96, 3.2]]}}}, "notes": {"on all the methods": ["Charges from +2 to −2 were calculated, in a supercell of 63 atoms whose images lie 9.9 Å apart. There, at one mean-value k-point, away from Γ, VASP relaxed 41 defect structures with PBEsol, and then, with r²SCAN, the best at each charge that the defect held. A relaxation stops, often at its first step in the second functional, once it is predicted to gain under 4 meV more in the first or 8 meV in the second (16 after its first step), and that gain is counted. One that runs out of steps may have up to 50 meV left. The size correction (after Kumagai and Oba) uses a static permittivity of 9.4 to 13.0 by axis. Of the structures in PBEsol, 4 began from random distortions, at a charge of 0. Where PBEsol left other forms near the best there, the lowest few were relaxed in r²SCAN too. Next, one in PBEsol began from the best structure of a nearby charge. Last, at +2, 13 in PBEsol began with two of the host's O atoms joined, which led to a lower state at a charge of +2. That stage, with its finds carried to nearby charges, lowered the first supercell's own state by 1.04 eV at +2.", "An electron that might trap itself beside it wasn't sought.", "Only the nearest neighbours are listed, so longer bonds may be left out.", "Every value leaves out spin–orbit coupling, which in r²SCAN narrows the host's gap by 0.02 eV (1%).", "The host was relaxed with its symmetry kept. On a coarser k-mesh that both codes took, VASP's gap with the supercell's PAW files differs from our DFT code's in HSE06 by −0.051 eV (−1.7%), and in DD-RSH-CAM by −0.065 eV (−1.5%). The conduction-band bottom is set by our DFT code's gap, so depths below it from VASP's cells would change by as much against VASP's own.", "DD-RSH-CAM's share of exact exchange comes from the electronic permittivity in r²SCAN, and wasn't made self-consistent. Fitted to the screening in the random-phase approximation on r²SCAN's bands, its inverse range is 1.45 Å⁻¹.", "The search can still miss a lower structure. In 91 settled defects of a random sample, twelve further random starting structures at each charge that they held lowered the least energy at some Fermi level by over 0.1 eV in 11, in r²SCAN's first supercell. The median of those falls was 0.4 eV (17% of the gap), and the largest 1.9 eV. Counting unstable charges too, 27 of 424 states fell by over 0.1 eV. This record's values include no such further random structures.", "To scale any error here, 0.1 eV is 3.3% of this crystal's gap in HSE06. The tests and other runs of ours that the methods' notes cite mostly used earlier builds of the programs."], "on r²SCAN": ["Aligned by the mean electrostatic potential, HSE06's valence-band top lies 0.96 eV below r²SCAN's, and its conduction-band bottom 0.32 eV above r²SCAN's, whose gap is 1.76 eV with the supercell's settings. Unless it is said below, a deep level stays put while those edges move, so its depth changes by that edge's shift.", "With r²SCAN, VASP also relaxed the states that are stable or nearly so in a larger supercell, of 175 atoms whose images lie 12.8 Å apart, and corrected them likewise. That changed their energies by −0.08 eV at +2, −0.22 eV at +1 with the hole trapped, −0.15 eV at +1 with the hole trapped in another way and −0.28 eV at 0. The results include those changes, while the structures are the first cell's. Any other charge takes the change of the nearest one that was repeated without a trapped carrier. Counting from the valence-band top, the first cell alone gave (+1/0) at 0.57 eV. A still larger cell might move (+1/0) and the formation energy by up to as much again, either way.", "At the level (+1/0) the hole is localised on a single O (one with 1 Ga and 3 Zn neighbours). Its energy is taken from the orbital that it empties, in the distorted cell with that orbital filled, since r²SCAN would spread it out, and moves with the valence-band top from r²SCAN to HSE06.", "At a charge of 0, it has 5 O at 2.22 to 2.31 Å, where Ga had 5 O at 1.91 to 1.97 Å. At a charge of +1 the defect has the localised hole. 69% of its orbital is on one O. The O's 3 bonds to Zn, of 1.98 Å, shorten by 0.01 Å, and its bond to Ga, of 2.00 Å, lengthens by 0.72 Å. The O moves 0.46 Å relative to those neighbours.", "At a charge of +2 it or the atoms near it can rearrange, but the best such structure that was found misses being stable by 0.16 eV where it comes nearest: it has 5 O at 2.23 to 2.47 Å, where Ga had 5 O at 1.91 to 1.97 Å, and lies 0.4 Å off the site, and one O atom has moved 1.1 Å away from the defect's site, and two O have formed a bond of 1.52 Å.", "These energies put the crystal 22 meV per atom above its competing phases of other formulas, which is within the functional's error, so it is taken as level with them, which narrows the chemical potentials' range or fixes them.", "At a charge of +1 the defect can capture an electron from the conduction-band bottom, which frees 2.59 eV. The atoms then move, by 5.7 amu^½ Å in mass-weighted distance, and give 1.32 eV to phonons, so the emission peaks at 1.27 eV. That relaxation includes its change of +0.01 eV from the first supercell to the larger one in r²SCAN, since that cell changed the two charges' energies unequally. Of the first supercell's 1.31 eV, 0.32 eV is the correction for the cell's size, mostly for the ions' polarisation beyond it. The motion and its forces are only those within the cell. By the forces that set off that motion, the phonons' mean energy is 36 meV, and so the Huang–Rhys factor is 36. That makes the band 0.51 eV wide at half its height in the cold, and 0.66 eV at 300 K. The two states' parabolas cross 0.31 eV up, which is the classical barrier to capture without light. Any error in HSE06's gap passes into these energies. Stiff modes rule the phonons' mean energy, so the Huang–Rhys factor is a lower bound. In our tests of an earlier version of this method in GaN, emission peaks were 0.15 to 0.9 eV too low, or 4 to 26% of its gap.", "Where La has a partly filled d or f shell, its levels are less sure, since r²SCAN misplaces such a shell.", "By this method a hole also traps itself in the perfect crystal, by perhaps 0.25 eV, so no more than the rest of its depth binds it to the defect.", "O₂ is taken as no richer than at 1000 K and 1 bar, and all else is at 0 K.", "The supercell's shape and volume were held, and the strain around this La reaches its images, so the formation energies may be too high or too low.", "HSE06 often makes so wide a gap too narrow, by a few tenths of an eV or, in the widest, by over 2 eV, so levels may lie further from one edge or both than is given, and one just inside the true gap may be missed. The edges' error also passes into the formation energies of charged states, and of those with a shallow or localised carrier.", "The chemical potentials rest on energies at 0 K in r²SCAN, by our DFT code, of the elements, the host and any competing phases, each relaxed within its symmetry and searched for lower magnetic states in small cells. Those phases were picked from lists of known and predicted crystals by earlier calculations and learned potentials' estimates, so one may have been missed. Unmeasured cells that seem to be only the host with a little of the guest weren't counted.", "The formation energy depends only on the difference between the two chemical potentials, and other pairs may give the same.", "The potentials depend on a compound of which our lists have no measured structure. If it isn't really so stable, the defect would usually cost less."], "on HSE06": ["Our DFT code then relaxed the perfect cell and four of the defect's structures in HSE06, on the same lattice. The perfect cell's atoms moved by up to 0.01 Å, which gained 0.02 eV, and the defect's structures were given the same moves beforehand. The valence-band top and the gap of 3.06 eV are HSE06's by our DFT code for the crystal's own cell, whose atoms were relaxed likewise, but on a k-mesh and with its symmetry kept. That widened the gap by 0.03 eV.", "At each structure's end our DFT code searched for a lower electronic state, with the net spin free. The atoms were held in that search, so it can miss a state that is lower only once they have moved. For the states that count it found none more than 0.03 eV lower.", "With r²SCAN, VASP also relaxed the states that are stable or nearly so in a larger supercell, of 175 atoms whose images lie 12.8 Å apart, and corrected them likewise. That changed their energies by −0.08 eV at +2, −0.15 eV at +1 and −0.28 eV at 0. HSE06 wasn't run in that cell, and its energies at those charges are given the same changes. A still larger cell might move a level by up to as much again, either way. Any other charge takes the change of the nearest one that was repeated without a trapped carrier. Where its own hole is spread and not trapped, that state takes the change of the one without it.", "As the Fermi level rises through the gap, the defect's charge goes from +2 to +1, then 0. (+2/+1) lies 0.17 eV above the valence-band top and 2.89 eV below the conduction-band bottom. (+1/0) lies 0.31 eV above the valence-band top and 2.75 eV below the conduction-band bottom. No negative state was found to be stable in the gap.", "Counting from the valence-band top, the study from r²SCAN's energies, in HSE06's gap of 3.03 eV on r²SCAN's structure, has (+1/0) at 0.44 eV. That study's energy at a charge of +1 isn't plain r²SCAN's, whose self-interaction tends to spread a carrier. The trapped hole's energy is taken from its orbital, as calculated in the same structure without that carrier.", "At a charge of 0, it has 5 O at 2.21 to 2.29 Å, where Ga had 5 O at 1.91 to 1.97 Å. At a charge of +1, with one unpaired electron and 80% of the atoms' spin on one O, it has 5 O at 2.21 to 2.32 Å, where Ga had 5 O at 1.91 to 1.97 Å. At a charge of +2, it has 5 O at 2.22 to 2.45 Å, where Ga had 5 O at 1.91 to 1.97 Å, and lies 0.4 Å off the site, and one O atom has moved 1.0 Å away from the defect's site, and two O have formed a bond of 1.46 Å.", "The defect's own relaxation in HSE06 gained 0.10 eV at +2, 0.06 eV at +1 and 0.01 eV at 0. With self-interaction taken out, the study in r²SCAN traps a hole 0.44 eV from the valence-band top, at a charge of +1. Methods can differ by half an eV or more on such a carrier, even on one structure.", "At a charge of +1 the defect can capture an electron from the conduction-band bottom, which frees 2.75 eV. The atoms then move, by 5.5 amu^½ Å in mass-weighted distance, and give 1.53 eV to phonons, so the emission peaks at 1.22 eV. That relaxation includes its change of +0.01 eV from the first supercell to the larger one in r²SCAN, since that cell changed the two charges' energies unequally. Of the first supercell's 1.52 eV, 0.27 eV is the correction for the cell's size, mostly for the ions' polarisation beyond it. The motion and its forces are only those within the cell. By the forces that set off that motion, the phonons' mean energy is 38 meV, and so the Huang–Rhys factor is 40. That makes the band 0.57 eV wide at half its height in the cold, and 0.72 eV at 300 K. The two states' parabolas cross 0.24 eV up, which is the classical barrier to capture without light. Any error in HSE06's gap passes into these energies. Stiff modes rule the phonons' mean energy, so the Huang–Rhys factor is a lower bound. This hybrid's light, as it's calculated here, wasn't checked against measurement.", "Where La has a partly filled d or f shell, its levels are less sure, since its starting structures and spins come from semilocal functionals, and a hybrid too can misplace such a shell. That near the valence-band top, and at so high a charge, (+2/+1) may not lie in the gap at all, given the error of the correction for the cell's size.", "The charge +1 is stable by only 0.07 eV, which is within this method's error, so it may not be stable at all. In the study in r²SCAN, the last hole at a charge of +2 is bound hardly more deeply, if at all, than one that traps itself in the perfect crystal, which gains perhaps 0.25 eV with its self-interaction avoided. So it may belong or pass to the host, and that charge may not be stable. HSE06 often makes so wide a gap too narrow, by a few tenths of an eV or, in the widest, by over 2 eV, so levels may lie further from one edge or both than is given, and one just inside the true gap may be missed.", "The search didn't go past a charge of +2, at which two O are bonded to each other. Such a state can often take a further hole, so a higher charge may be stable.", "The search can miss holes that are trapped on separate anions, and the hybrid was given a further start for them only where its notes say so, on one choice of atoms. So a state with several holes may lie lower than any here, by some tenths of an eV or more, which would move or add levels on the valence band's side.", "At a charge of +2, some of the holes are in a bond between the host's own O atoms. In HSE06 the lowest such bond that we found in the perfect crystal, calculated likewise, has its own level (+2/0) 0.03 eV above the valence-band top. To move two of the defect's holes into one far away would cost 0.42 eV at +2.", "This La has no valence electron left to give once the defect's charge is 0, so at +2 the further holes are on the host's atoms."], "on DD-RSH-CAM": ["Our DFT code then relaxed the perfect cell and four of the defect's structures in DD-RSH-CAM, on the same lattice. The perfect cell's atoms moved by up to 0.02 Å, which gained 0.06 eV, and the defect's structures were given the same moves beforehand. The valence-band top and the gap of 4.49 eV are DD-RSH-CAM's by our DFT code for the crystal's own cell, whose atoms were relaxed likewise, but on a k-mesh and with its symmetry kept. That widened the gap by 0.06 eV. DD-RSH-CAM's share of exact exchange falls from 100% at short range to 24% at long range, which is the inverse of the crystal's electronic permittivity, and is half way between at 0.3 Å.", "At each structure's end our DFT code searched for a lower electronic state, with the net spin free. The atoms were held in that search, so it can miss a state that is lower only once they have moved. For the states that count it found none more than 0.03 eV lower.", "With r²SCAN, VASP also relaxed the states that are stable or nearly so in a larger supercell, of 175 atoms whose images lie 12.8 Å apart, and corrected them likewise. That changed their energies by −0.08 eV at +2, −0.15 eV at +1 and −0.28 eV at 0. DD-RSH-CAM wasn't run in that cell, and its energies at those charges are given the same changes. A still larger cell might move a level by up to as much again, either way. Any other charge takes the change of the nearest one that was repeated without a trapped carrier. Where its own hole is spread and not trapped, that state takes the change of the one without it.", "As the Fermi level rises through the gap, the defect's charge goes from +2 to +1, then 0. (+2/+1) lies 0.99 eV above the valence-band top and 3.50 eV below the conduction-band bottom. (+1/0) lies 1.63 eV above the valence-band top and 2.85 eV below the conduction-band bottom. No negative state was found to be stable in the gap.", "Counting from the valence-band top, the study from r²SCAN's energies, in HSE06's gap of 3.0 eV, has (+1/0) at 0.44 eV. That puts (+1/0) 2.59 eV below HSE06's conduction-band bottom. That study's energy at a charge of +1 isn't plain r²SCAN's, whose self-interaction tends to spread a carrier. The trapped hole's energy is taken from its orbital, as calculated in the same structure without that carrier.", "At a charge of 0, it has 5 O at 2.21 to 2.31 Å, where Ga had 5 O at 1.91 to 1.96 Å. At a charge of +1, with one unpaired electron and 86% of the atoms' spin on one O, it has 5 O at 2.22 to 2.32 Å, where Ga had 5 O at 1.91 to 1.96 Å. At a charge of +2, it has 5 O at 2.22 to 2.44 Å, where Ga had 5 O at 1.91 to 1.96 Å, and lies 0.3 Å off the site, and one O atom has moved 1.0 Å away from the defect's site, and two O have formed a bond of 1.45 Å.", "The defect's own relaxation in DD-RSH-CAM gained 0.18 eV at +2, 0.13 eV at +1 and 0.03 eV at 0. With self-interaction taken out, the study in r²SCAN traps a hole 0.44 eV from the valence-band top, at a charge of +1. Methods can differ by half an eV or more on such a carrier, even on one structure.", "At a charge of +1 the defect can capture an electron from the conduction-band bottom, which frees 2.85 eV. The atoms then move, by 5.3 amu^½ Å in mass-weighted distance, and give 1.66 eV to phonons, so the emission peaks at 1.19 eV. That relaxation includes its change of +0.01 eV from the first supercell to the larger one in r²SCAN, since that cell changed the two charges' energies unequally. Of the first supercell's 1.65 eV, 0.28 eV is the correction for the cell's size, mostly for the ions' polarisation beyond it. The motion and its forces are only those within the cell. By the forces that set off that motion, the phonons' mean energy is 39 meV, and so the Huang–Rhys factor is 43. That makes the band 0.60 eV wide at half its height in the cold, and 0.75 eV at 300 K. The two states' parabolas cross 0.21 eV up, which is the classical barrier to capture without light. Any error in DD-RSH-CAM's gap passes into these energies. Stiff modes rule the phonons' mean energy, so the Huang–Rhys factor is a lower bound. This hybrid's light, as it's calculated here, wasn't checked against measurement.", "Where La has a partly filled d or f shell, its levels are less sure, since its starting structures and spins come from semilocal functionals, and a hybrid too can misplace such a shell.", "In the study in r²SCAN, the last hole at a charge of +2 is bound hardly more deeply, if at all, than one that traps itself in the perfect crystal, which gains perhaps 0.25 eV with its self-interaction avoided. So it may belong or pass to the host, and that charge may not be stable. In our tests on oxides of Zn, Cd or main-group metals, DD-RSH-CAM's gap was usually wider than the measured one, in nine of them by 0.7 eV on average. So this gap may be too wide, and levels may lie nearer one edge or both than is given.", "The search didn't go past a charge of +2, at which two O are bonded to each other. Such a state can often take a further hole, so a higher charge may be stable.", "The search can miss holes that are trapped on separate anions, and the hybrid was given a further start for them only where its notes say so, on one choice of atoms. So a state with several holes may lie lower than any here, by some tenths of an eV or more, which would move or add levels on the valence band's side.", "At a charge of +2, some of the holes are in a bond between the host's own O atoms. In DD-RSH-CAM the lowest such bond that we found in the perfect crystal, calculated likewise, has its own level (+2/0) 1.17 eV above the valence-band top. To move two of the defect's holes into one far away would cost 0.27 eV at +2.", "This La has no valence electron left to give once the defect's charge is 0, so at +2 the further holes are on the host's atoms."]}, "run_times": ["HSE06 single point, with a search for lower states, in our DFT code (63 atoms): 171 s on 8 vCPUs (AMD EPYC).", "HSE06 relaxation, with a search for lower states, in our DFT code, 2 runs (63 atoms): 124 to 271 s each on 8 vCPUs (AMD EPYC).", "HSE06 band edges of the host in our DFT code (7 atoms): 11 s on 16 vCPUs (AMD EPYC).", "HSE06 relaxation of the host's own cell in our DFT code (7 atoms): 36 s on 8 vCPUs (AMD EPYC).", "HSE06 band edges of the host in our DFT code (7 atoms): 19 s on 8 vCPUs (AMD EPYC).", "HSE06 relaxation, with a search for lower states, in our DFT code, 3 runs (63 atoms): 18 to 25 s each on one H100.", "DD-RSH-CAM single point, with a search for lower states, in our DFT code (63 atoms): 296 s on 8 vCPUs (AMD EPYC).", "DD-RSH-CAM relaxation, with a search for lower states, in our DFT code, 2 runs (63 atoms): 214 to 1,350 s each on 8 vCPUs (AMD EPYC, Intel Xeon).", "DD-RSH-CAM band edges of the host in our DFT code (7 atoms): 19 s on 16 vCPUs (AMD EPYC).", "DD-RSH-CAM relaxation of the host's own cell in our DFT code (7 atoms): 60 s on 8 vCPUs (AMD EPYC).", "DD-RSH-CAM band edges of the host in our DFT code (7 atoms): 63 s on 8 vCPUs (Intel Xeon).", "DD-RSH-CAM relaxation, with a search for lower states, in our DFT code, 2 runs (63 atoms): 24 to 44 s each on one H100.", "DD-RSH-CAM relaxation, with a search for lower states, in our DFT code (63 atoms): 35 s on one H200.", "HSE06 single point, with a search for lower states, in our DFT code (63 atoms): 14 s on one H100.", "DD-RSH-CAM single point, with a search for lower states, in our DFT code (63 atoms): 14 s on one H100.", "HSE06 single point of a reference in our DFT code, 2 runs (4 atoms): 37 to 67 s each on 8 vCPUs (AMD EPYC).", "r²SCAN single point, with a search for lower states, in our DFT code, 3 runs (63 atoms): 30 to 74 s each on 8 vCPUs (AMD EPYC, Intel Xeon).", "r²SCAN single point of a reference in our DFT code, 2 runs (4 atoms): 4 to 5 s each on 8 vCPUs (AMD EPYC)."]}